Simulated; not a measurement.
{"formula": "Y2Pd6Sb3", "space_group": "P-62m", "property": "Mössbauer parameters", "of": {"nucleus": "121Sb"}, "method": {"name": "r²SCAN", "program": "dft", "known_error": "In our tests its isomer shifts missed 16 measured ones by 0.5 mm/s on average, and its quadrupole couplings missed 83 measured ones of various elements, three of them Sb's, by 10% in the median."}, "notes": ["The parameters are for atoms at rest. Velocities are for the γ ray of 37.13 keV. The coupling is eQVzz, for the ground level's tabulated quadrupole moment Q of −543 mb (Stone, IAEA, INDC(NDS)-0833, 2021).", "The isomer shift is against InSb, from the density at the nucleus by a straight line that is fitted to the measured shifts of 16 sites. In our tests that line put InSb itself at +0.47 mm/s, and not at zero. How well it ranks similar crystals hasn't been tested.", "Spin–orbit coupling is left out, which can move the gradients at and beside Sb. In our tests it moved some heavy elements' by next to nothing, and Bi's in Bi₂Se₃ by over half."], "caution": "Some of these results are doubtful; see the notes after them.", "structure": {"cell": {"a": 7.664, "c": 4.448}, "sites": [["Y", "2c", "1/3", "2/3", 0], ["Pd", "3f", 0.206, 0, 0], ["Pd", "3g", 0.7108, 0, 0.5], ["Sb", "3g", 0.3785, 0, 0.5]], "relaxed_in": "r²SCAN", "starting_structure": "a guess, made by putting other elements into a known structure and scaling its cell"}, "values": {"sites": {"Sb": {"isomer_shift_mm_per_s": 2.11, "quadrupole_coupling_mm_per_s": 0.27}}}, "ground_state": {"method": "r²SCAN", "program": "dft", "energy_above_hull_meV_per_atom": 148, "magnetic_order": "none"}, "notes_on_the_results": {"notes": ["At Sb, a coarser mesh of k-points changes the quadrupole coupling by 0.07 mm/s.", "So its gradient, in 10²¹ V/m², isn't given as a value: Vzz = −0.62 at right angles to c (towards a neighbouring Pd) and η = 0.82.", "By Löwdin's projections, Sb's valence shell holds 1.50 s and 3.62 p electrons, of which the p orbital along the axis of Vzz holds 1.19 electrons, and the two across it 1.22 each on average. These counts move charge from anions to cations, so they compare only between sites with like neighbours, and to about 0.03 electron. In our tests an imbalance of under 0.2 electron followed the gradient poorly. In a few test crystals an s electron was worth about −19 mm/s of shift, and a p electron +1."]}, "run_times": {"this_property": ["r²SCAN single point with electric field gradients (11 atoms, 1,134 k-points): 18 s on 16 vCPUs (AMD EPYC).", "r²SCAN single point with electric field gradients (11 atoms, 539 k-points): 35 s on 4 vCPUs (AMD EPYC).", "r²SCAN single point (11 atoms, 539 k-points): 64 s on 4 vCPUs (Intel Xeon).", "Together these used 11 vCPU-minutes."]}}